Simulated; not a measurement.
{"formula": "GaAs", "crystal": "GaAs", "space_group": "F-43m", "property": "how much a point defect lowers the lattice thermal conductivity", "of": {"defect": "V on Ga's site", "site": "4a (0, 0, 0)", "charge": -1, "unpaired_electrons": 3, "masses_amu": {"V": 50.9, "Ga": 69.7}, "1e20_per_cm3_as_percent_of_the_atoms": 0.23}, "method": {"programs": "VASP 6.6.1, with our own scripts for the relaxations and force constants", "steps": ["The defect's spin and starting structure were taken from a separate search of ours in VASP, among several structures. By that search's energies in r²SCAN, set against HSE06's band edges, this is its stable charge for Fermi levels from 1.34 to 1.36 eV above the valence-band top, in a gap of 1.36 eV.", "The aim was to relax it in r²SCAN in supercells of 64 and 216 sites, and in HSE06 and PBEsol in 64, in a uniform background charge, and to take its force constants from moving the nearby atoms by ±0.02 Å, for its scattering of phonons. The runs have a cutoff of 420 eV and one k-point, away from Γ, but for r²SCAN's relaxation in the small supercell, which has 4 symmetric ones."], "sites_in_the_supercells": {"small": 64, "large": 216}}, "no_result": "Its force constants in r²SCAN, in the small supercell, leave one distortion unstable, but relaxing along that gained under 1 meV. So either its well is too flat for these force constants to resolve, or the single k-point has softened it, and no harmonic scattering rates can be given.", "structure": {"host": {"cell_in_Å": {"r²SCAN": {"a": 5.672}, "HSE06": {"a": 5.667}, "PBEsol": {"a": 5.683}}, "sites_in_r²SCAN": [["Ga", "4a", 0.0, 0.0, 0.0], ["As", "4c", 0.25, 0.25, 0.25]], "starting_structure": "a measured one from the Crystallography Open Database"}}, "notes": ["VASP prints its BRMIX warning once in a charged cell's first, rough run, since that starts from neutral atoms' density. That one is harmless."], "run_times": ["r²SCAN relaxation in VASP, 4 runs (64 atoms): 152 to 2,741 s each on 32 vCPUs (AMD EPYC, Intel Xeon).", "r²SCAN relaxation in VASP, 2 runs (64 atoms): 199 to 321 s each on 16 vCPUs (Intel Xeon).", "r²SCAN force constants in VASP, 5 runs (64 atoms): 385 to 4,240 s each on 16 vCPUs (AMD EPYC, Intel Xeon).", "the change in the force constants, and the supercell's stability, 2 runs: 1 to 2 s each on 4 vCPUs (AMD EPYC)."]}